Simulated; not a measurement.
{"formula": "CsAgH2", "space_group": "I-42d", "property": "spin–orbit splittings at the band edges", "method": {"name": "r²SCAN with spin–orbit coupling", "program": "dft", "known_error": "In our tests on 11 semiconductors with no atom heavier than tellurium, r²SCAN's split-off energies were typically 5% under the measured ones (in Carrier and Wei, arXiv:cond-mat/0403409), while its gaps are usually too narrow, and its spin splittings have had only one test against measurement (Sakano et al., arXiv:1205.3005)."}, "notes": ["The bands, and so the gap, were made self-consistent with spin–orbit coupling, with no atom moved.", "The remaining notes are on the crystal's structure and ground state.", "The gap in r²SCAN is typically 20 to 30% too narrow, by our tests."], "caution": "The crystal's structure or ground state is in some doubt; see the notes after the results.", "values": {"r²SCAN_gap_without_the_coupling_eV": 2.68, "r²SCAN_gap_with_the_coupling_eV": 2.67, "valence_top_at": "Γ", "conduction_bottom_at": "Γ", "valence_spin_splitting_meV": 0, "valence_spin_splitting_coefficient_α_eV_Å": "under 0.05", "conduction_spin_splitting_meV": 0, "conduction_spin_splitting_coefficient_α_eV_Å": "under 0.05"}, "structure": {"cell": {"a": 6.052, "c": 8.541}, "sites": [["Cs", "4a", 0, 0, 0], ["Ag", "4b", 0, 0, 0.5], ["H", "8d", 0.4803, 0.25, 0.125]], "relaxed_in": "r²SCAN", "starting_structure": "a calculated one from the Alexandria database"}, "ground_state": {"method": "r²SCAN", "program": "dft", "energy_above_hull_meV_per_atom": 10, "magnetic_order": "none"}, "notes_on_the_results": {"notes": ["Without the coupling, the valence edge at Γ has three levels within 21 meV. With it, the second pair of levels there lies 21 meV lower than the first, and the third 22 meV lower. The closest fit to one threefold level has a split-off energy of 1.1 meV. That doesn't count as a value, since unrelated levels can fit so small an energy by chance.", "Without the coupling, the conduction edge isn't a threefold level that lies clear of the other bands, so it gets no split-off energy.", "Spins at the valence edge: the band's two branches lie within 1 meV of each other. Near Γ they have no splitting that is linear in k, or one with a coefficient under 0.05 eV Å.", "Spins at the conduction edge: the band's two branches lie within 1 meV of each other. Near Γ they have no splitting that is linear in k, or one with a coefficient under 0.05 eV Å.", "The remaining notes are on the crystal's structure and ground state.", "Another structure of this formula, one from our own calculations in space group C2/c, lies 9 meV per atom below the crystal."]}, "run_times": {"this_property": ["r²SCAN+SOC single point with band energies (8 atoms, 75 k-points, with a search for the band edges over many further k-points): 11 s on 16 vCPUs (AMD EPYC)."]}}